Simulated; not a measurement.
{"series": "Exchange of X in Ta(NtBu)X3 with NH3, in the gas", "what_changes": "the ligand X", "about": "These values are gathered from the members' own records, and the series may have further members that aren't given here. A pair of members is compared in the methods that have both. The methods disagree on it if two put it in opposite orders, each by more than any stated margin, and it's otherwise too close to tell if one is within that margin. Signs are counted likewise. A percentage is null where the mean size is within the margin. Agreement between methods doesn't show that they're right.", "quantities": [{"quantity": "the reaction's enthalpy at 298 K, in kJ/mol", "methods_and_checks": ["Single points, in Gaussian bases, on PBE0-D3(BJ) structures, with shared vibrational and spin–orbit terms. CCSD(T) is in a triple-zeta basis, with MP2's correction to quadruple zeta. A member may never have been made. The check that follows covers only the members that are marked as within it. On 30 measured exchange enthalpies (nearly all the mean, per ligand, of replacing all of a centre's halides, methyls or hydrides with HF or water), ωB97M-V is off by a mean of 5 kJ/mol (11%), and passes the marks that were set beforehand."], "members": [{"member": "Ta(NtBu)(NMe2)3 (X = NMe2, dimethylamido)", "ωB97M-V": 8.6, "PBE0-D3(BJ)": 9.7, "r²SCAN-D4": 9.9, "ωB97M(2)": 12.9, "CCSD(T)": 13.6}, {"member": "Ta(NtBu)(NEtMe)3 (X = NEtMe, ethylmethylamido)", "ωB97M-V": 6.5, "PBE0-D3(BJ)": 7.0, "r²SCAN-D4": 6.1, "ωB97M(2)": 11.0}, {"member": "Ta(NtBu)(NEt2)3 (X = NEt2, diethylamido)", "ωB97M-V": 5.9, "PBE0-D3(BJ)": 6.0, "r²SCAN-D4": 3.4, "ωB97M(2)": 10.2}], "agreement": {"margin": 4.0, "all methods": {"on_each_member's_sign": {"agree": 2, "disagree": 0, "too_close_to_tell": 1}, "on_each_pair's_order": {"agree": 0, "disagree": 0, "too_close_to_tell": 3}}, "PBE0-D3(BJ) against ωB97M-V": {"on_each_member's_sign": {"agree": 3, "disagree": 0}, "on_each_pair's_order": {"agree": 0, "disagree": 0, "too_close_to_tell": 3}, "mean_difference": 0.567, "mean_absolute_difference_as_percent_of_the_mean_size": 8.1, "mean_absolute_difference_in_changes_between_members_as_percent_of_their_mean_size": null}, "r²SCAN-D4 against ωB97M-V": {"on_each_member's_sign": {"agree": 2, "disagree": 0, "too_close_to_tell": 1}, "on_each_pair's_order": {"agree": 0, "disagree": 0, "too_close_to_tell": 3}, "mean_difference": -0.533, "mean_absolute_difference_as_percent_of_the_mean_size": 20.0, "mean_absolute_difference_in_changes_between_members_as_percent_of_their_mean_size": null}, "ωB97M(2) against ωB97M-V": {"on_each_member's_sign": {"agree": 3, "disagree": 0}, "on_each_pair's_order": {"agree": 0, "disagree": 0, "too_close_to_tell": 3}, "mean_difference": 4.37, "mean_absolute_difference_as_percent_of_the_mean_size": 62.4, "mean_absolute_difference_in_changes_between_members_as_percent_of_their_mean_size": null}}}, {"quantity": "the saddle point's enthalpy over the separate reactants at 298 K, in kJ/mol", "methods_and_checks": ["Single points, in Gaussian bases, on PBE0-D3(BJ) structures, with shared vibrational and spin–orbit terms. CCSD(T) is in a triple-zeta basis, with MP2's correction to quadruple zeta. A member may never have been made. The check that follows covers only the members that are marked as within it. A check on 9 measured activation energies (of β-hydride elimination from alkyls of B, Al and Ga, and of the decay of SiH4, Si2H6 and GeH4) missed its marks, as only 5 gave a saddle in PBE0. With ωB97M-V added for such saddles, 9 of the same cases give one, and ωB97M-V is off by a mean of 10 kJ/mol (6.3%), and most on Si2H6, whose saddle lies under its products. Its changes between like molecules are 83% off, and too few are clear for a verdict. Any complex of the two reactants isn't calculated here. Where a Lewis acid meets a base such as NH3 or H2O, the barrier from their complex can be higher by 100 kJ/mol or more."], "members": [{"member": "Ta(NtBu)(NMe2)3 (X = NMe2, dimethylamido)", "ωB97M-V": 30.9, "PBE0-D3(BJ)": 25.0, "r²SCAN-D4": 23.3, "ωB97M(2)": 28.5}, {"member": "Ta(NtBu)(NEtMe)3 (X = NEtMe, ethylmethylamido)", "ωB97M-V": 27.6, "PBE0-D3(BJ)": 21.7, "r²SCAN-D4": 20.5, "ωB97M(2)": 26.6}, {"member": "Ta(NtBu)(NEt2)3 (X = NEt2, diethylamido)", "ωB97M-V": 32.3, "PBE0-D3(BJ)": 27.8, "r²SCAN-D4": 25.6, "ωB97M(2)": 31.7}], "agreement": {"margin": 4.0, "all methods": {"on_each_member's_sign": {"agree": 3, "disagree": 0}, "on_each_pair's_order": {"agree": 1, "disagree": 0, "too_close_to_tell": 2}}, "PBE0-D3(BJ) against ωB97M-V": {"on_each_member's_sign": {"agree": 3, "disagree": 0}, "on_each_pair's_order": {"agree": 1, "disagree": 0, "too_close_to_tell": 2}, "mean_difference": -5.43, "mean_absolute_difference_as_percent_of_the_mean_size": 18.0, "mean_absolute_difference_in_changes_between_members_as_percent_of_their_mean_size": null}, "r²SCAN-D4 against ωB97M-V": {"on_each_member's_sign": {"agree": 3, "disagree": 0}, "on_each_pair's_order": {"agree": 1, "disagree": 0, "too_close_to_tell": 2}, "mean_difference": -7.13, "mean_absolute_difference_as_percent_of_the_mean_size": 23.6, "mean_absolute_difference_in_changes_between_members_as_percent_of_their_mean_size": null}, "ωB97M(2) against ωB97M-V": {"on_each_member's_sign": {"agree": 3, "disagree": 0}, "on_each_pair's_order": {"agree": 1, "disagree": 0, "too_close_to_tell": 2}, "mean_difference": -1.33, "mean_absolute_difference_as_percent_of_the_mean_size": 4.4, "mean_absolute_difference_in_changes_between_members_as_percent_of_their_mean_size": null}}}]}